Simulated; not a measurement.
{"formula": "Sc(IO3)3", "space_group": "R-3", "property": "Seebeck coefficient against doping and temperature", "of": {"carriers": "electrons"}, "method": {"name": "Boltzmann equation at a constant relaxation time, on HSE06's bands with spin–orbit coupling, as our own script fitted them to its levels and r²SCAN's", "program": "The DFT code and BoltzTraP2 26.3.1", "known_error": "In our only tests with gaps over 1 eV in r²SCAN, on three oxides and TiCoSb, whose gaps reach 2.2 eV, it fell short of all 14 measured coefficients, typically by a third."}, "notes": ["BoltzTraP2 interpolated the bands from 137 k-points that symmetry leaves distinct, and misses further points near the edges by about 2 meV.", "Each mass is that of one parabolic band with as many electrons and the same conductivity or Seebeck coefficient.", "The values without an axis are for grains of all orientations side by side.", "While one sign of carrier conducts, the coefficient depends on how the relaxation time changes with energy, and not on its length. The second set of values has scattering in proportion to the density of states, which in doped crystals missed measurements by more, nearly always falling short, and sometimes had the wrong sign.", "The highest power factor is sought among the dopings of 10¹⁷ to 10²¹ per cm³ that give the coefficient the carriers' own sign, and leave the Fermi level within 0.5 eV of the gap.", "Doping only moves the Fermi level in the static crystal's bands, which is crude at 10²¹ per cm³. Phonon drag and polarons are left out, and whether the crystal can be so doped or so heated isn't calculated.", "The remaining notes are on the crystal's structure and ground state.", "The gap in r²SCAN+rVV10 is typically 20 to 30% too narrow, by our tests."], "structure": {"cell": {"a": 9.724, "c": 13.904}, "sites": [["Sc", "6c", 0, 0, 0.1752], ["I", "18f", 0.0043, 0.296, 0.5816], ["O", "18f", 0.0247, 0.7558, 0.5456], ["O", "18f", 0.0267, 0.1835, 0.2669], ["O", "18f", 0.0363, 0.195, 0.9073]], "relaxed_in": "r²SCAN+rVV10", "starting_structure": "a measured one from the Crystallography Open Database"}, "values": {"net_doping_per_cm3": [1e+18, 1e+19, 1e+20, 1e+21], "seebeck_coefficient_microvolt_per_K": {"300 K": [-620, -424, -248, -107], "600 K": [-736, -537, -341, -153], "900 K": [-777, -578, -380, -185]}, "seebeck_coefficient_with_scattering_by_density_of_states_microvolt_per_K": {"300 K": [-498, -302, -118, -1], "600 K": [-631, -433, -238, -67], "900 K": [-699, -501, -304, -120]}, "seebeck_coefficient_by_axis_microvolt_per_K": {"a": {"300 K": [-567, -371, -193, -72], "600 K": [-714, -516, -322, -156], "900 K": [-788, -590, -394, -210]}, "c": {"300 K": [-639, -443, -265, -113], "600 K": [-741, -542, -345, -152], "900 K": [-774, -576, -378, -179]}}, "conductivity_over_relaxation_time_1e18_per_ohm_m_s": {"300 K": [0.015, 0.15, 1.4, 9.2], "600 K": [0.008, 0.08, 0.78, 6.3], "900 K": [0.0054, 0.054, 0.54, 4.7]}, "conductivity_over_relaxation_time_by_axis_1e18_per_ohm_m_s": {"a": {"300 K": [0.0062, 0.061, 0.5, 2.1], "600 K": [0.0023, 0.023, 0.22, 1.5], "900 K": [0.0015, 0.015, 0.15, 1.3]}, "c": {"300 K": [0.034, 0.34, 3.1, 23], "600 K": [0.019, 0.19, 1.9, 16], "900 K": [0.013, 0.13, 1.3, 11]}}, "fermi_level_above_the_conduction_band_bottom_eV": {"300 K": [-0.11, -0.05, 0.01, 0.09], "600 K": [-0.32, -0.2, -0.08, 0.06], "900 K": [-0.54, -0.37, -0.19, 0.01]}, "conductivity_mass_in_electron_masses": {"300 K": [1.8, 1.8, 2.0, 3.1], "600 K": [3.5, 3.5, 3.6, 4.5], "900 K": [5.2, 5.2, 5.3, 6.1]}, "seebeck_mass_in_electron_masses": {"300 K": [2.7, 2.7, 3.1, 3.9], "600 K": [3.3, 3.3, 3.3, 3.1], "900 K": [3.0, 3.0, 3.0, 2.8]}, "highest_power_factor_over_relaxation_time_1e10_W_per_m_K2_s": {"300 K": 12, "600 K": 15, "900 K": 16}, "doping_at_that_power_factor_per_cm3": {"300 K": 5e+20, "600 K": 7e+20, "900 K": 9e+20}, "seebeck_coefficient_at_that_power_factor_microvolt_per_K": {"300 K": -148, "600 K": -187, "900 K": -194}, "gap_of_these_bands_eV": 5.22}, "ground_state": {"method": "r²SCAN+rVV10", "program": "dft", "energy_above_hull_meV_per_atom": 0, "magnetic_order": "none"}, "notes_on_the_results": {"notes": ["The bands are r²SCAN's, corrected by a fit to HSE06's own levels at 36 k-points. Near the edges the fit misses a point that is left out of it by about 6 meV, on average.", "The bands have a gap of 5.22 eV, against a gap of 4.23 eV in r²SCAN with spin–orbit coupling.", "Within 0.3 eV of their bottom, the conduction bands have minima at the zone-boundary point k = (0, 0, 1.5) (one valley), at the zone-boundary point k = (0.5, 0, 0.5) (3 valleys, 0.08 eV higher), at a point near k = (0, 0, 0.5) (2 valleys, 0.20 eV higher), at a point near k = (0.13, 0.67, 0.42) (one valley, 0.21 eV higher) and further off at other points. Here k is in the reciprocal axes of the conventional cell. Valleys with a barrier of under 15 meV between them count as one."]}, "run_times": {"this_property": ["r²SCAN single point (26 atoms, 32 k-points): 13 s on 4 vCPUs (AMD EPYC).", "r²SCAN single point (26 atoms, 108 k-points): 10 s on 16 vCPUs (AMD EPYC).", "r²SCAN single point with band energies, 3 runs (26 atoms, 32 k-points): from 10 s (bands at 30 k-points) to 15 s (bands at 55 k-points) on 16 vCPUs (AMD EPYC), summing to 39 s.", "r²SCAN+SOC single point with band energies, 6 runs (26 atoms, 32 k-points): from 21 s (bands at 6 k-points) to 88 s (bands at 53 k-points) on 16 vCPUs (Intel Xeon), summing to 4.5 min.", "Gaussian-process model of a hybrid's correction to the bands, 3 runs: 2 to 3 s each on 4 vCPUs (Intel Xeon), summing to 8 s.", "HSE06+SOC single point with band energies, 5 runs (26 atoms, 3×3×3 k-mesh, bands at 6 k-points, light settings): 4.1 to 6.6 min each on 16 vCPUs (Intel Xeon), summing to 27 min.", "BoltzTraP2, band interpolation and Boltzmann transport (26 atoms, 28 bands, 137 irreducible k-points): 8 s on 4 vCPUs (Intel Xeon).", "BoltzTraP2, band interpolation and search for valleys (26 atoms, 28 bands, 137 irreducible k-points): 2 s on 4 vCPUs (Intel Xeon).", "Together these used 8.7 vCPU-hours."]}}